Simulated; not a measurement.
{"title": "SiH₂(g) → SiH₂*, at a bare Si atom on otherwise H-covered 4H-SiC(0001)", "sort": "addition to dangling bonds", "process": "epitaxy on 4H-SiC from the vapour, or its doping, pretreatment or contamination", "equation": "SiH₂(g) → SiH₂*", "surface": "H-covered 4H-SiC(0001): the face that ends in Si. Each dangling bond bears H, except at the reacting site. The site is two neighbouring top atoms (Si and Si), of which the first bears nothing and the second H. The step takes place at the first of those two atoms. What it costs to uncover a site isn't counted. In the equation, * marks a group on the surface.", "molecules": ["silylene"], "series": [{"series": "addition to dangling bonds, as the reaction changes (crystal: 4H-SiC; face: (0001); cover of the other sites: H; other atom's group: H; at a bare Si atom)", "what_changes": "the reaction", "here": "SiH₂(g) → SiH₂*"}, {"series": "addition to dangling bonds, as the face changes (reaction: SiH₂(g) → SiH₂*; crystal: 4H-SiC; cover of the other sites: H; other atom's group: H)", "what_changes": "the face", "here": "(0001), at a bare Si atom"}], "method": {"slab": "The slab has 8 atomic layers, and was built at the bulk's r²SCAN+rVV10 lattice constants. Its lowest two layers are held, as is the underside's ending of H. The top's reconstruction and cover were chosen, and weren't tested against others. For this record DFT relaxed all but the 36 held atoms of the slab's 119 (Si₄₈C₄₈H₂₃), in a periodic cell of 10.65 by 10.65 Å at 120° (0.98 nm²) that is 27.5 Å high.", "dft": "Plane-wave PAW DFT in our DFT code, with a cutoff of 510 eV (around which the plane waves fade out), a 2×2 mesh of k-points shifted from Γ by 0.5 and 0.5 of a step, Gaussian smearing of 0.02 eV and a dipole correction. Each gas is one molecule in a box, at the same cutoff. Structures were converged on r²SCAN+rVV10's own forces, to 0.03 eV/Å unless a doubt says otherwise, by our optimiser, in which a learned potential only chooses the next point. Each energy is then a single point with a search for lower electronic states, magnetic ones included. The values in HSE06-D3(BJ), rev-vdW-DF2, RPBE and ωB97M-V are such single points on r²SCAN+rVV10's structures, and not those methods' own minima or saddles. RPBE has no dispersion term, so can put a state that dispersion binds, as it does a large adsorbed molecule, far too high.", "search": "Paths were searched with the potential PET-MAD (PET-MAD-S 1.6, learned from r²SCAN without spin), with D3(BJ) added. From 1 choice of reacting atoms it relaxed 115 poses with the bonds half made, tried to climb from 12 of them to saddles, and drove the bonds from 10 other starts, and found 12 paths, repeats included. One of the lowest paths was then tried in DFT. A lower path, or another reaction altogether, may exist. Any barrier between the gas and the path's start wasn't searched for in DFT.", "clusters": "A value “on a cluster” is the slab's in ωB97M-V, plus the named method's less ωB97M-V's on C3H11Si2, which is cut from each structure around the reacting atoms, with H on its 9 cut bonds. A gas is its own cluster. Those runs are our DFT code's, all-electron and scalar-relativistic, with the functionals in x2c-TZVPPall with added diffuse functions, and with no counterpoise correction. CCSD(T) is on restricted Hartree–Fock orbitals, with a frozen core and frozen natural orbitals, in x2c-TZVPPall, and MP2 adds the step to x2c-QZVPPall with diffuse functions, without extrapolating. Whatever the cluster leaves out, such as most of a molecule's binding by dispersion, stays the hybrid's. As a test of the cut, the change from r²SCAN+rVV10 to ωB97M-V in the reaction energy differs by 0.12 eV between cluster and slab, or 4% of that value.", "zero_point_terms": "They are harmonic, from the vibrations of 10 atoms at and around the reacting bonds, with all the others held. Each is for r²SCAN+rVV10's own states, and needn't suit a method whose value is between others.", "warnings": "The optimiser's points go through the program's interface for dynamics, which can warn of a trajectory's energy whenever the search jumps to an unrelated structure. A real change of electronic state at a given structure shows against its single point, and is then listed as a doubt."}, "known_errors": ["This sort of step missed our check against measurements. Against the measured activation energy of acetylene's sticking on Si(001), with zero-point terms added and the lowest of our mechanisms, r²SCAN+rVV10 was 0.50 eV too low (311% of its size). On the same structures the error was 0.48 eV (302%) in HSE06-D3(BJ), 0.41 eV (255%) in rev-vdW-DF2, 0.01 eV (6%) in RPBE. An apparent activation energy of sticking is only a rough measure of the saddle's energy from the gas.", "In 94 random steps of this kind, a second search with two to four times the tries found a path more than 0.1 eV lower, or one with no barrier, in 6, where barriers averaged 1.0 eV. Six slower ones hadn't ended, and neither search can find a mechanism that wasn't among its routes.", "On our structures, mostly of non-metals, VASP's single points repeated 133 of r²SCAN+rVV10's barriers to 0.008 eV on average (1% of their mean size), and 159 reaction energies to 0.012 eV (1%). A finer k-mesh moved such values by under 0.01 eV on average (under 1%), and by 0.17 eV at most.", "Energies are electronic ones, extrapolated to no smearing, with no zero-point, thermal or entropy terms and no spin–orbit coupling. They hold for this slab and coverage, and the slab's size wasn't varied for this case."], "doubts": ["Some of these results are doubtful; see the notes after them."], "reacting_bonds": {"site_and_mechanism": "one Si atom bonds to the bare site", "bonds_to_form": ["Si120–Si5"]}, "outcome": "No barrier was found along this path. DFT followed it downhill to the reacted state. It starts 0.56 eV below the reactants apart, with the gas's nearest atom 3.3 Å from one of the surface's.", "values": [{"quantity": "barrier from the path's start to its end", "definition": "No saddle was found, in r²SCAN+rVV10. The other methods didn't test that.", "eV": {"r²SCAN+rVV10": 0.0}}, {"quantity": "reaction energy", "definition": "The energy of the path's end less that of the reactants apart. It's negative where the step releases energy. The product is the minimum in which this path ends, and may not be the lowest.", "eV": {"r²SCAN+rVV10": -2.79, "CCSD(T) on a cluster": -2.64, "HSE06-D3(BJ)": -2.98, "rev-vdW-DF2": -2.54, "RPBE": -2.09, "ωB97M-V": -2.59}, "agreement": "The slab's 4 methods with dispersion agree on the sign, and span 0.44 eV, or 16% of r²SCAN+rVV10's value. RPBE, without dispersion, has the same sign as r²SCAN+rVV10.", "zero_point_term_to_add_eV": {"r²SCAN+rVV10": 0.12}}], "states": {"about": "All of these are r²SCAN+rVV10's, unless a key names another method. An atom's number is its place in the cell, and a bonded neighbour is any atom within about 1.3 times the sum of the covalent radii, which at a saddle can be a mere contact. Energies count from the surface before the step, with any arriving gas far away. Stiff vibrations are the harmonic ones above 1300 cm⁻¹, of the atoms around the reacting bonds alone. Atoms' moments are Hirshfeld's. A slab's gap and edges are those of the whole thin slab at its k-points, surface states and underside included, so they aren't the material's own. Those points omit Γ, so they can overstate even the slab's gap, and serve only to compare states. Where a molecule has no bound empty level, its LUMO is a state of its box. The dipole is the whole cell's, and is positive where its positive end is on top.", "in_order": [{"state": "the surface before the step", "is": "a minimum", "bonded_neighbours_Å": {"Si5": "C18 1.88, C19 1.88, C15 1.88"}, "bader_charges_e": {"Si5": 2.16}, "moments_muB": {"cell": 1.0, "Si5": 0.59}, "gap_eV": {"r²SCAN+rVV10": 1.76, "HSE06-D3(BJ)": 2.19}, "band_edges_from_the_vacuum_eV": {"r²SCAN+rVV10": {"highest_filled": -5.33, "lowest_empty": -3.57}, "HSE06-D3(BJ)": {"highest_filled": -5.57, "lowest_empty": -3.38}}, "dipole_e_Å": -1.0}, {"state": "the arriving gas", "is": "a molecule of SiH₂", "stiff_vibrations_per_cm": [2040, 2044], "bonded_neighbours_Å": {"Si120": "H122 1.52, H121 1.52"}, "bader_charges_e": {"Si120": 1.38}, "homo_lumo_gap_eV": {"r²SCAN+rVV10": 2.58, "HSE06-D3(BJ)": 3.01}}, {"state": "the path's start", "is": "no minimum, but the point from which DFT's free relaxation began, as the potential's search placed it", "energy_eV": -0.56, "lengths_Å": {"Si120–Si5": 3.72}}, {"state": "the path's end", "is": "a minimum", "energy_eV": -2.79, "lengths_Å": {"Si120–Si5": 2.35}, "stiff_vibrations_per_cm": [2212, 2234], "bonded_neighbours_Å": {"Si5": "C19 1.89, C18 1.89, C15 1.89, Si120 2.35", "Si120": "H122 1.48, H121 1.48, Si5 2.35"}, "bader_charges_e": {"Si5": 2.24, "Si120": 1.28, "sum over the atoms from the gas": -0.08}, "moments_muB": {"cell": 1.0, "Si120": 0.71}, "gap_eV": {"r²SCAN+rVV10": 1.98, "HSE06-D3(BJ)": 2.38}, "dipole_e_Å": -0.97}]}, "structures": {"about": "Positions in Å of the reacting groups and the atoms that hold them, with the vacuum along +z. The slab is periodic in its plane, so two bonded atoms may be printed a cell apart. The minima and saddles are r²SCAN+rVV10's.", "the path's start": "Si5 1.75 3.05 15.30; C15 0.87 1.52 14.65; C18 3.54 3.06 14.67; C19 0.88 4.60 14.67; Si120 1.54 2.75 19.00; H121 1.72 1.41 19.70; H122 0.28 3.12 19.77", "the path's end": "Si5 1.78 3.08 15.29; C15 0.89 1.54 14.63; C18 3.55 3.08 14.63; C19 0.88 4.61 14.64; Si120 1.85 3.18 17.63; H121 2.30 1.95 18.34; H122 0.67 3.75 18.32"}, "notes_on_the_results": {"doubts": ["The single point of the arriving gas has a force of 0.24 eV/Å, where the run that made its structure had 0.01."]}, "run_times": ["relaxations with the learned potential PET-MAD and D3(BJ) (119 atoms): 28 s on 8 vCPUs (Intel Xeon).", "search for the step's paths with the learned potential PET-MAD and D3(BJ) (122 atoms): 1,920 s on 16 vCPUs (Intel Xeon).", "r²SCAN+rVV10 relaxation in our DFT code, with the learned potential PET-MAD choosing the steps (119 atoms): 153 s on 16 vCPUs (AMD EPYC).", "r²SCAN+rVV10 single point in our DFT code, with a search for lower electronic states, 3 runs (119 to 122 atoms): 97 to 172 s each on 16 vCPUs (AMD EPYC).", "r²SCAN+rVV10 relaxation of a molecule in our DFT code, with the learned potential PET-MAD choosing the steps (3 atoms): 16 s on 8 vCPUs (AMD EPYC).", "r²SCAN+rVV10 single point of a molecule in our DFT code, with a search for lower electronic states (3 atoms): 55 s on 8 vCPUs (AMD EPYC).", "r²SCAN+rVV10 search for saddles and their ends in our DFT code, with the learned potential PET-MAD choosing the steps (122 atoms): 686 s on 16 vCPUs (Intel Xeon).", "rev-vdW-DF2 single point of a molecule in our DFT code, with a search for lower electronic states (3 atoms): 14 s on 8 vCPUs (AMD EPYC).", "RPBE single point of a molecule in our DFT code, with a search for lower electronic states (3 atoms): 8 s on 8 vCPUs (AMD EPYC).", "HSE06-D3(BJ) single point of a molecule in our DFT code, with a search for lower electronic states (3 atoms): 20 s on 8 vCPUs (AMD EPYC).", "ωB97M-V single point of a molecule in our DFT code, with a search for lower electronic states (3 atoms): 45 s on 8 vCPUs (AMD EPYC).", "rev-vdW-DF2 single point in our DFT code, with a search for lower electronic states, 2 runs (119 to 122 atoms): 53 to 71 s each on 16 vCPUs (AMD EPYC).", "RPBE single point in our DFT code, with a search for lower electronic states, 2 runs (119 to 122 atoms): 51 to 95 s each on 16 vCPUs (AMD EPYC, Intel Xeon 6975P-C).", "HSE06-D3(BJ) single point in our DFT code, with a search for lower electronic states (119 atoms): 15 s on one H200.", "ωB97M-V single point in our DFT code, with a search for lower electronic states (119 atoms): 39 s on one H200.", "HSE06-D3(BJ) single point in our DFT code, with a search for lower electronic states (122 atoms): 423 s on 16 vCPUs (Intel Xeon 6975P-C).", "ωB97M-V single point in our DFT code, with a search for lower electronic states (122 atoms): 1,424 s on 16 vCPUs (AMD EPYC).", "r²SCAN+rVV10 force constants by finite differences in our DFT code, 2 runs (119 to 122 atoms): 1,252 to 1,371 s each on 16 vCPUs (AMD EPYC, Intel Xeon).", "r²SCAN+rVV10 force constants by finite differences in our DFT code (3 atoms): 43 s on 8 vCPUs (AMD EPYC).", "single points of a molecule or a capped cluster in HSE06-D3(BJ), ωB97M-V, r²SCAN+rVV10, in a triple-zeta basis, in our DFT code, 3 runs (3 to 16 atoms): 4 to 18 s each on 8 vCPUs (AMD EPYC, AMD EPYC 9755, Intel Xeon).", "CCSD(T) of a molecule or a capped cluster in a triple-zeta basis, with MP2 in a quadruple-zeta one, in our DFT code, 3 runs (3 to 16 atoms): 5 to 203 s each on 8 vCPUs (AMD EPYC, AMD EPYC 9755, Intel Xeon)."]}